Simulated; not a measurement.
{"formula": "Rb3Cr(OH)6", "space_group": "R-3c", "property": "electric field gradients and quadrupole couplings", "method": {"name": "r²SCAN+U (U = 1 eV on Cr)", "program": "dft", "known_error": "In our tests on 74 crystals, none a known magnet or with a U, 83 quadrupole couplings lay typically 10% from the measured ones, but small ones can be far off, and in four salts with nearly degenerate d orbitals Fe's Mössbauer splittings were mostly 1.6 to 3 times too large."}, "notes": ["The gradients are for atoms at rest. Vzz is the tensor's principal value of largest size. A coupling is the size of eQVzz/h, for the isotope's tabulated quadrupole moment Q (Stone, IAEA, INDC(NDS)-0833, 2021).", "The gradients are those of the magnetic state, whose order, uneven filling of the orbitals or slight distortion can give a site a gradient or an asymmetry that the structure's symmetry forbids. Where it makes a site's atoms differ, the largest is given. An NQR line leaves out the hyperfine field of that order, which would split it.", "Our tests had no ²H. Where water or a CH₃, NH₃ or NH₄ group turns, a measured coupling is an average, and can be far smaller.", "The remaining notes are on the crystal's structure and ground state.", "In our tests on oxides, the gap in r²SCAN with a U missed measured ones by 0.5 eV on average, and was about as often too wide as too narrow.", "r²SCAN+U can choose the wrong magnetic order, or give one to a crystal that really has none."], "caution": "The crystal's structure or ground state is in some doubt; see the notes after the results.", "structure": {"cell": {"a": 11.123, "c": 11.375}, "sites": [["Rb", "18e", 0.3731, 0, 0.25], ["Cr", "6b", 0, 0, 0], ["O", "36f", 0.0087, 0.1506, 0.3948], ["H", "36f", 0.0552, 0.1447, 0.3255]], "relaxed_in": "r²SCAN+U (U = 1 eV on Cr)", "starting_structure": "a calculated one from the Materials Project"}, "values": {"sites": {"Rb": {"Vzz_1e21_V_per_m2": 7.05, "asymmetry": 0.52, "Vzz_axis": "at 75° to its shortest bond (to O)", "isotope": "87Rb", "quadrupole_coupling_size_MHz": 22.8, "highest_NQR_line_MHz": 11.9}, "Cr": {"Vzz_1e21_V_per_m2": -0.077, "asymmetry": 0.0, "isotope": "53Cr", "quadrupole_coupling_size_MHz": 0.278, "highest_NQR_line_MHz": 0.139}, "O": {"Vzz_1e21_V_per_m2": 13.5, "asymmetry": 0.39, "isotope": "17O", "quadrupole_coupling_size_MHz": 8.34, "highest_NQR_line_MHz": 2.43}, "H": {"Vzz_1e21_V_per_m2": 4.61, "asymmetry": 0.02, "isotope": "2H", "quadrupole_coupling_size_MHz": 0.319, "highest_NQR_line_MHz": 0.241}}}, "ground_state": {"method": "r²SCAN+U", "program": "dft", "energy_above_hull_meV_per_atom": 0, "magnetic_order": "antiferromagnetic"}, "notes_on_the_results": {"notes": ["The remaining notes are on the crystal's structure and ground state.", "Learned potentials relaxed some other structures of this formula and put them higher, and DFT didn't calculate them, so one may still be lower."]}, "run_times": {"this_property": ["r²SCAN+U single point with electric field gradients (32 atoms, 5×5×5 k-mesh, spin-polarised): 26 s on 16 vCPUs (AMD EPYC)."]}}